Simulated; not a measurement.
{"formula": "Ra2ZnIrO6", "space_group": "Fm-3m", "property": "electric field gradients and quadrupole couplings", "method": {"name": "r²SCAN", "program": "dft", "known_error": "In our tests on 74 crystals, none a known magnet or with a U, 83 quadrupole couplings lay typically 10% from the measured ones, but small ones can be far off, and in four salts with nearly degenerate d orbitals Fe's Mössbauer splittings were mostly 1.6 to 3 times too large."}, "notes": ["The gradients are for atoms at rest. Vzz is the tensor's principal value of largest size. A coupling is the size of eQVzz/h, for the isotope's tabulated quadrupole moment Q (Stone, IAEA, INDC(NDS)-0833, 2021).", "Spin–orbit coupling is left out, which can move the gradients at and beside Ir. In our tests it moved some heavy elements' by next to nothing, and Bi's in Bi₂Se₃ by over half.", "We haven't compared a gradient at Ra with measurement, so the known error doesn't cover it.", "The gradients are those of the magnetic state, whose order, uneven filling of the orbitals or slight distortion can give a site a gradient or an asymmetry that the structure's symmetry forbids. Where it makes a site's atoms differ, the largest is given. An NQR line leaves out the hyperfine field of that order, which would split it.", "The remaining notes are on the crystal's structure and ground state.", "Nearly all the compounds of Ra from which the hull is built are copies of like elements' compounds, so a missing competing phase is likelier than usual.", "With spin–orbit coupling a gap in r²SCAN is usually too narrow, so it needn't be nearer the real one than the gap without.", "The magnetic orders were compared without spin–orbit coupling, which is strong on Ir, and can change which is lowest.", "r²SCAN can choose the wrong magnetic order, or give one to a crystal that really has none."], "caution": "The crystal's structure or ground state is in some doubt; see the notes after the results.", "values": {"sites": {"Ra": {"Vzz_1e21_V_per_m2": 1.61, "asymmetry": 0.0}, "Zn": {"Vzz_1e21_V_per_m2": -0.046, "asymmetry": 0.0, "isotope": "67Zn", "quadrupole_coupling_size_MHz": 0.134, "highest_NQR_line_MHz": 0.04}, "Ir": {"Vzz_1e21_V_per_m2": null}, "O": {"Vzz_1e21_V_per_m2": 10.8, "asymmetry": 0.0, "Vzz_axis": "along ⟨100⟩ (along its bonds to Ir and Zn)", "isotope": "17O", "quadrupole_coupling_size_MHz": 6.67, "highest_NQR_line_MHz": 2.0}}}, "structure": {"cell": {"a": 8.215}, "sites": [["Ra", "8c", 0.25, 0.25, 0.25], ["Zn", "4a", 0, 0, 0], ["Ir", "4b", 0.5, 0.5, 0.5], ["O", "24e", 0.2621, 0, 0]], "relaxed_in": "r²SCAN", "starting_structure": "a guess, made by putting other elements into another crystal's structure, with its cell estimated from like compounds, by learned potentials and a fit to DFT's volumes"}, "ground_state": {"method": "r²SCAN", "program": "dft", "energy_above_hull_meV_per_atom": 3, "magnetic_order": "antiferromagnetic"}, "notes_on_the_results": {"notes": ["In 10²¹ V/m², Vzz comes out as +0.15 (asymmetry 0.00) at Ir. That isn't given as a value, since this run lacks the harder PAW data that we use for that element.", "Among the atoms of O, Vzz lies along 3 different directions.", "By Löwdin's projections, O's p orbital along the axis of Vzz holds 1.52 electrons, and the two across it 1.72 each on average. These counts move charge from anions to cations, so they compare only between sites with like neighbours, and to about 0.03 electron. In our tests an imbalance of under 0.2 electron followed the gradient poorly.", "The remaining notes are on the crystal's structure and ground state.", "Without a U, the gap in r²SCAN of a compound with moments on an open d shell can be several times too narrow."]}, "run_times": {"this_property": ["r²SCAN single point with electric field gradients (20 atoms, 150 k-points, spin-polarised): 16 s on 16 vCPUs (Intel Xeon).", "r²SCAN single point (20 atoms, 150 k-points, spin-polarised): 17 s on 16 vCPUs (Intel Xeon).", "Together these used 8.8 vCPU-minutes."]}}